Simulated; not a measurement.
{"formula": "Sr3ScP3", "space_group": "Pnma", "property": "band gap under pressure", "method": {"name": "r²SCAN+rVV10, from cells of slightly less and more volume with the shape and atoms relaxed, at 0 K", "program": "dft", "known_error": "In our tests of r²SCAN on nine mostly stiff crystals without moments, the gap's dE/d ln V was on average 1.0 eV from the measured one and its dE/dP 7 meV per GPa, though a soft crystal's error per GPa can be many times that."}, "notes": ["The remaining notes are on the crystal's structure and ground state.", "The gap in r²SCAN+rVV10 is typically 20 to 30% too narrow, by our tests."], "caution": "Some of these results are doubtful; see the notes after them.", "structure": {"cell": {"a": 12.593, "b": 4.377, "c": 14.047}, "sites": [["Sr", "4c", 0.0743, 0.25, 0.0989], ["Sr", "4c", 0.2697, 0.25, 0.2921], ["Sr", "4c", 0.351, 0.25, 0], ["Sc", "4c", 0.049, 0.25, 0.7036], ["P", "4c", 0.0408, 0.25, 0.3552], ["P", "4c", 0.0969, 0.25, 0.8814], ["P", "4c", 0.2368, 0.25, 0.6314]], "relaxed_in": "r²SCAN+rVV10", "starting_structure": "a guess, made by putting other elements into another crystal's structure, and relaxing or resizing it with learned potentials"}, "values": {"gap_slope_with_pressure_meV_per_GPa": -13.0, "gap_slope_with_log_volume_eV": 0.6, "least_direct_gap_slope_with_log_volume_eV": 1.27, "hydrostatic_bulk_modulus_GPa": 45.9}, "ground_state": {"method": "r²SCAN+rVV10", "program": "dft", "energy_above_hull_meV_per_atom": 0, "band_gap_eV": 1.55, "magnetic_order": "none"}, "notes_on_the_results": {"notes": ["With 2% less and more volume (steps of 0.02 in ln V), and the shape and atoms relaxed, the pressure changes by +0.96 and −0.87 GPa, which is a bulk modulus of 45.9 GPa. Each 1% of volume changes a by 0.45%, b by 0.18% and c by 0.37%.", "The r²SCAN+rVV10 gap changes by −13 meV when squeezed and by +11 meV when stretched, so dE/d ln V is 0.60 eV and dE/dP is −13.0 meV per GPa.", "The least direct gap changes by −26 meV when squeezed and by +24 meV when stretched, so its dE/d ln V is 1.27 eV and its dE/dP is −27.7 meV per GPa.", "A slope of under 1 eV in the volume is within the method's error, so even its sign is unsure."]}, "run_times": {"this_property": ["r²SCAN+rVV10 relaxation in a fixed cell, 6 runs (28 atoms, 48 k-points): from 23 s to 42 s (both of those: 4 steps) on 16 vCPUs, summing to 3.2 min.", "r²SCAN+rVV10 single point with band energies, 3 runs (28 atoms, 12 k-points): from 11 s (bands at 17 k-points) to 15 s (bands at 24 k-points) on 16 vCPUs (AMD EPYC), summing to 37 s.", "Together these used 61 vCPU-minutes."]}}